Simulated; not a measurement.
{"formula": "Ga2AlTe3", "space_group": "C2/m", "property": "infrared spectrum", "method": {"name": "r²SCAN+rVV10, from the harmonic vibrations at Γ and the Born charges, with the response to a field in r²SCAN", "program": "dft", "known_error": "In our tests of r²SCAN on 200 measured infrared and Raman lines of 41 crystals, half of the frequencies were within 1.6% and nine in ten within 7%, soft ones worst, but no intensity was compared with a measurement."}, "notes": ["By symmetry, the optical modes are 12Ag + 6Bg, seen in Raman spectra alone; and 5Au + 10Bu, seen in infrared spectra alone.", "Only a few kinds of bond are examined in naming a mode's motion, so it may also stretch others.", "The lines are at their harmonic, transverse frequencies. Stability away from Γ wasn't calculated. Intensities are areas, averaged over directions and for a mole of the formula as it's written. A relative one has the largest as 100, and is null where symmetry forbids the line. Brackets give the direction of the field that is absorbed. Only the main shares of the kinetic energy are given.", "The values leave out spin–orbit coupling.", "The remaining notes are on the crystal's structure and ground state.", "The gap in r²SCAN+rVV10 is typically 20 to 30% too narrow, by our tests."], "caution": "The crystal's structure or ground state is in some doubt; see the notes after the results.", "structure": {"cell": {"a": 17.677, "b": 4.084, "c": 10.559, "beta": 104.22}, "sites": [["Ga", "4i", 0.1392, 0, 0.4196], ["Ga", "4i", 0.2412, 0, 0.3027], ["Al", "4i", 0.4349, 0, 0.9146], ["Te", "4i", 0.1576, 0, 0.0552], ["Te", "4i", 0.1597, 0, 0.6764], ["Te", "4i", 0.4568, 0, 0.6706]], "relaxed_in": "r²SCAN+rVV10", "starting_structure": "a calculated one from the Open Quantum Materials Database"}, "values": {"infrared_active_lines": 15, "strongest_line_cm-1": 190, "its_intensity_km_per_mol": 286, "total_intensity_km_per_mol": 773, "highest_polar_longitudinal_frequency_cm-1": 302, "lines": [{"frequency_cm-1": 41, "symmetry": "Ag", "relative_intensity": null, "raman_active": true, "kinetic_energy": "Te 66%, Ga 33%"}, {"frequency_cm-1": 43, "symmetry": "Bg", "relative_intensity": null, "raman_active": true, "kinetic_energy": "Te 67%, Ga 31%"}, {"frequency_cm-1": 45, "symmetry": "Bu (⊥ b)", "relative_intensity": 0, "raman_active": false, "kinetic_energy": "Te 74%, Ga 18%"}, {"frequency_cm-1": 54, "symmetry": "Ag", "relative_intensity": null, "raman_active": true, "kinetic_energy": "Te 76%, Ga 21%"}, {"frequency_cm-1": 55, "symmetry": "Au (∥ b)", "relative_intensity": 0, "raman_active": false, "kinetic_energy": "Te 79%"}, {"frequency_cm-1": 57, "symmetry": "Bg", "relative_intensity": null, "raman_active": true, "kinetic_energy": "Te 63%, Ga 37%"}, {"frequency_cm-1": 67, "symmetry": "Ag", "relative_intensity": null, "raman_active": true, "kinetic_energy": "Te 65%, Ga 34%"}, {"frequency_cm-1": 70, "symmetry": "Au (∥ b)", "relative_intensity": 0, "raman_active": false, "kinetic_energy": "Te 62%, Ga 38%"}, {"frequency_cm-1": 70, "symmetry": "Bg", "relative_intensity": null, "raman_active": true, "kinetic_energy": "Te 83%"}, {"frequency_cm-1": 79, "symmetry": "Ag", "relative_intensity": null, "raman_active": true, "kinetic_energy": "Te 71%, Ga 24%"}, {"frequency_cm-1": 92, "symmetry": "Bu (⊥ b)", "relative_intensity": 0, "raman_active": false, "kinetic_energy": "Te 81%, Ga 19%"}, {"frequency_cm-1": 99, "symmetry": "Bu (⊥ b)", "relative_intensity": 0, "raman_active": false, "kinetic_energy": "Te 85%"}, {"frequency_cm-1": 109, "symmetry": "Ag", "relative_intensity": null, "raman_active": true, "kinetic_energy": "Te 94%"}, {"frequency_cm-1": 116, "symmetry": "Bu (⊥ b)", "relative_intensity": 0, "raman_active": false, "kinetic_energy": "Te 94%"}, {"frequency_cm-1": 118, "symmetry": "Ag", "relative_intensity": null, "raman_active": true, "kinetic_energy": "Te 98%"}, {"frequency_cm-1": 152, "symmetry": "Ag", "relative_intensity": null, "raman_active": true, "kinetic_energy": "Te 56%, Ga 44%", "motion": "stretches Ga–Te"}, {"frequency_cm-1": 160, "symmetry": "Bu (⊥ b)", "relative_intensity": 6, "raman_active": false, "kinetic_energy": "Ga 57%, Te 41%", "motion": "stretches Ga–Te"}, {"frequency_cm-1": 167, "symmetry": "Bg", "relative_intensity": null, "raman_active": true, "kinetic_energy": "Ga 63%, Te 37%", "motion": "stretches Ga–Te"}, {"frequency_cm-1": 167, "symmetry": "Au (∥ b)", "relative_intensity": 11, "raman_active": false, "kinetic_energy": "Ga 63%, Te 37%", "motion": "stretches Ga–Te"}, {"frequency_cm-1": 175, "symmetry": "Au (∥ b)", "relative_intensity": 62, "raman_active": false, "kinetic_energy": "Ga 64%, Te 36%", "motion": "stretches Ga–Te"}, {"frequency_cm-1": 176, "symmetry": "Bg", "relative_intensity": null, "raman_active": true, "kinetic_energy": "Ga 63%, Te 37%", "motion": "stretches Ga–Te"}, {"frequency_cm-1": 188, "symmetry": "Ag", "relative_intensity": null, "raman_active": true, "kinetic_energy": "Ga 68%, Te 30%", "motion": "stretches Ga–Te"}, {"frequency_cm-1": 190, "symmetry": "Bu (⊥ b)", "relative_intensity": 100, "raman_active": false, "kinetic_energy": "Ga 54%, Te 31%, Al 16%", "motion": "stretches Ga–Te"}, {"frequency_cm-1": 210, "symmetry": "Bu (⊥ b)", "relative_intensity": 11, "raman_active": false, "kinetic_energy": "Ga 47%, Al 33%, Te 20%", "motion": "stretches Ga–Te"}, {"frequency_cm-1": 212, "symmetry": "Ag", "relative_intensity": null, "raman_active": true, "kinetic_energy": "Ga 73%, Te 27%", "motion": "stretches Ga–Te"}, {"frequency_cm-1": 219, "symmetry": "Bu (⊥ b)", "relative_intensity": 4, "raman_active": false, "kinetic_energy": "Ga 49%, Al 33%, Te 17%", "motion": "stretches Ga–Te"}, {"frequency_cm-1": 251, "symmetry": "Au (∥ b)", "relative_intensity": 62, "raman_active": false, "kinetic_energy": "Al 84%, Te 16%", "motion": "stretches Al–Te"}, {"frequency_cm-1": 254, "symmetry": "Bg", "relative_intensity": null, "raman_active": true, "kinetic_energy": "Al 86%", "motion": "stretches Al–Te"}, {"frequency_cm-1": 277, "symmetry": "Bu (⊥ b)", "relative_intensity": 0, "raman_active": false, "kinetic_energy": "Ga 93%", "motion": "stretches Ga–Te"}, {"frequency_cm-1": 283, "symmetry": "Ag", "relative_intensity": null, "raman_active": true, "kinetic_energy": "Ga 93%", "motion": "stretches Ga–Te"}, {"frequency_cm-1": 299, "symmetry": "Bu (⊥ b)", "relative_intensity": 13, "raman_active": false, "kinetic_energy": "Al 85%", "motion": "stretches Al–Te"}, {"frequency_cm-1": 303, "symmetry": "Ag", "relative_intensity": null, "raman_active": true, "kinetic_energy": "Al 88%", "motion": "stretches Al–Te"}, {"frequency_cm-1": 420, "symmetry": "Ag", "relative_intensity": null, "raman_active": true, "kinetic_energy": "Al 99%"}]}, "ground_state": {"method": "r²SCAN+rVV10", "program": "dft", "energy_above_hull_meV_per_atom": 11, "magnetic_order": "none"}, "notes_on_the_results": {"notes": ["The Born charges, as means over directions and each element's atoms, are 1.67 for Ga, 1.55 for Al and −1.63 for Te. A line's dipole needn't follow from the mean Born charges, since their principal values run from 0.71 to 2.32 for Ga, from 0.86 to 1.94 for Al and from −2.29 to −0.75 for Te.", "The remaining notes are on the crystal's structure and ground state.", "The crystal lies 11 meV per atom above another structure of this formula, one from OQMD in space group C2/m too but with its atoms arranged differently."]}, "run_times": {"this_property": ["r²SCAN+rVV10 finite-difference Γ-point phonons with their ground state (12 atoms, 60 k-points): 60 s on 16 vCPUs (AMD EPYC).", "r²SCAN DFPT permittivity and Born charges with their ground state (12 atoms, 60 k-points, 400-point k-mesh for the density and further k-points of its own for the field's response): 90 s on 16 vCPUs (AMD EPYC).", "Together these used 40 vCPU-minutes."]}}